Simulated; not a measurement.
{"formula": "Sr2AlNbO6", "space_group": "Fm-3m", "property": "phonon spectrum", "method": {"name": "harmonic phonons by finite displacements in r²SCAN", "program": "The DFT code for the forces and phonopy 4.13 for the interpolation, with our own scripts for the force constants and sums", "known_error": "In our tests of r²SCAN on insulators without moments, the highest optical frequency at Γ, without any longitudinal shift, was typically 1.3% from the measured one (91 crystals) and the entropy at 298 K 1.2% (62), with nine in ten within about 6 and 4%, but one soft polar mode was 30% too low."}, "notes": ["The force constants are from frozen waves at 6 distinct wavevectors, on a superlattice that is at least 15 Å across.", "The LO–TO splitting is from Born charges and ε∞ found by perturbation theory with r²SCAN.", "The sums over the modes are given whether or not the crystal survives to each temperature, and leave out anharmonicity and thermal expansion.", "An instability between the calculated wavevectors could be missed, as could a weak one to a uniform strain.", "The Debye temperature is that of a Debye spectrum with the same mean frequency, and can lie far from the usual one, which rests on the sound waves.", "The dispersion's lines are in the reciprocal axes of the conventional cell, and run from Γ up to the wave that doubles the primitive cell. A point with * is interpolated, which is least sure for the lowest branches, and can make a real mode imaginary. At ζ = 0 the longitudinal modes have their shift for that direction.", "The remaining notes are on the crystal's structure and ground state.", "In a wide-gap oxide of Ti, V, Nb, Ta, Mo or W, the gap in r²SCAN is typically 0 to 15% below the measured edge of absorption, by our tests."], "values": {"has_imaginary_modes": false, "highest_frequency_cm-1": 848, "optical_frequencies_at_gamma_cm-1": [44, 44, 44, 142, 142, 142, 151, 151, 151, 286, 286, 286, 306, 306, 306, 439, 439, 439, 462, 462, 462, 551, 551, 636, 636, 636, 848], "frequencies_at_zone_boundary_cm-1": {"X": [92, 107, 107, 113, 115, 115, 175, 175, 181, 207, 275, 275, 315, 321, 332, 332, 340, 340, 350, 350, 479, 479, 491, 514, 565, 627, 627, 646, 763, 814], "L": [101, 101, 112, 123, 123, 141, 169, 169, 201, 201, 203, 222, 253, 310, 310, 351, 384, 384, 406, 406, 438, 438, 486, 518, 518, 547, 650, 650, 808, 833]}, "dispersion_cm-1": {"(ζ, 0, 0)": {"ζ = 0": [0, 0, 0, 44, 44, 44, 142, 142, 142, 151, 151, 184, 286, 286, 286, 306, 306, 413, 439, 439, 462, 462, 462, 537, 551, 551, 636, 636, 782, 848], "ζ = 1/2": [72, 83, 83, 128, 129, 129, 136, 164, 164, 180, 180, 223, 303, 303, 305, 321, 321, 350, 411, 411, 472, 472, 477, 502, 558, 608, 631, 631, 777, 837], "ζ = 1": [92, 107, 107, 113, 115, 115, 175, 175, 181, 207, 275, 275, 315, 321, 332, 332, 340, 340, 350, 350, 479, 479, 491, 514, 565, 627, 627, 646, 763, 814]}, "(ζ, ζ, 0)": {"ζ = 0": [0, 0, 0, 44, 44, 44, 142, 142, 142, 151, 151, 184, 286, 286, 286, 306, 306, 413, 439, 439, 462, 462, 462, 537, 551, 551, 636, 636, 782, 848], "ζ = 1/2": [95, 99, 117, 121, 129, 147, 174, 180, 181, 199, 204, 230, 255, 321, 325, 327, 341, 380, 409, 430, 433, 436, 505, 513, 517, 594, 631, 650, 796, 829], "ζ = 1": [92, 107, 107, 113, 115, 115, 175, 175, 181, 207, 275, 275, 315, 321, 332, 332, 340, 340, 350, 350, 479, 479, 491, 514, 565, 627, 627, 646, 763, 814]}, "(ζ, ζ, ζ)": {"ζ = 0": [0, 0, 0, 44, 44, 44, 142, 142, 142, 151, 151, 184, 286, 286, 286, 306, 306, 413, 439, 439, 462, 462, 462, 537, 551, 551, 636, 636, 782, 848], "ζ = 1/4*": [69, 69, 124, 125, 128, 128, 130, 138, 138, 172, 172, 192, 268, 303, 303, 336, 336, 391, 421, 421, 456, 456, 475, 541, 544, 544, 637, 637, 791, 843], "ζ = 1/2": [101, 101, 112, 123, 123, 141, 169, 169, 201, 201, 203, 222, 253, 310, 310, 351, 384, 384, 406, 406, 438, 438, 486, 518, 518, 547, 650, 650, 808, 833]}}, "density_of_states": {"bin_width_cm-1": 50, "percent_of_modes": [0, 4, 17, 10, 8, 6, 10, 8, 7, 6, 8, 3, 8, 0, 0, 3, 4]}, "mean_frequency_cm-1": 351, "mean_frequency_by_element_cm-1": {"Sr": 132, "Al": 406, "Nb": 273, "O": 428}, "debye_temperature_of_the_mean_frequency_K": 674, "widest_gap_cm-1": 113, "branch_groups": [{"branches": 28, "range_cm-1": [0, 650], "kinetic_energy_percent": {"O": 58, "Sr": 21, "Al": 11, "Nb": 11}}, {"branches": 2, "range_cm-1": [763, 848], "kinetic_energy_percent": {"O": 94}}], "zero_point_energy_meV_per_atom": 65.3, "vibrational_free_energy_meV_per_atom": {"50 K": 65, "100 K": 64, "200 K": 54, "298 K": 38, "600 K": -50, "1000 K": -222}, "vibrational_entropy_J_per_K_mol_atoms": {"50 K": 1.1, "100 K": 4.8, "200 K": 13.0, "298 K": 19.9, "600 K": 34.9, "1000 K": 47.1}, "isochoric_heat_capacity_J_per_K_mol_atoms": {"50 K": 3.0, "100 K": 8.2, "200 K": 15.4, "298 K": 19.2, "600 K": 23.1, "1000 K": 24.3}, "isochoric_specific_heat_at_298_K_J_per_g_K": 0.492, "mean_on_site_force_constant_N_per_m": {"Sr": 107, "Al": 283, "Nb": 528, "O": 210}, "rms_displacement_along_one_axis_at_298_K_Å": {"Sr": 0.078, "Al": 0.057, "Nb": 0.052, "O": 0.083}, "rms_displacement_along_one_axis_at_0_K_Å": {"Sr": 0.04, "Al": 0.042, "Nb": 0.03, "O": 0.057}}, "structure": {"cell": {"a": 7.788}, "sites": [["Sr", "8c", 0.25, 0.25, 0.25], ["Al", "4a", 0, 0, 0], ["Nb", "4b", 0.5, 0.5, 0.5], ["O", "24e", 0.2455, 0, 0]], "relaxed_in": "r²SCAN", "starting_structure": "a calculated one from the Materials Cloud three-dimensional crystals database, as copied in the data set Massive Atomic Diversity"}, "ground_state": {"method": "r²SCAN", "program": "dft", "energy_above_hull_meV_per_atom": 0, "magnetic_order": "none"}, "notes_on_the_results": {"notes": ["The optical frequencies at Γ are without the shift of the longitudinal modes, which takes none above the highest.", "The zone's boundary is listed only where a wave doubles the cell. The softest mode there has 100% of its kinetic energy on O, and moves the atoms mostly across the wavevector. O moves furthest."]}, "run_times": {"this_property": ["r²SCAN single point, 13 runs: from 6 s (10 atoms, 128 k-points) to 35 s (20 atoms, 64 k-points) on 4 vCPUs (AMD EPYC), summing to 5.7 min.", "r²SCAN single point, 12 runs (40 atoms, 32 k-points): 15 to 24 s each on 16 vCPUs (AMD EPYC), summing to 4.0 min.", "r²SCAN DFPT permittivity and Born charges with their ground state (10 atoms, 4×4×4 k-mesh, further k-points of its own for the field's response): 11 s on 4 vCPUs (AMD EPYC).", "phonopy, phonon spectrum and thermal properties from given force constants (10 atoms): 3 s on 4 vCPUs (AMD EPYC).", "phonopy, phonon density of states from given force constants (10 atoms): 3 s on 4 vCPUs (AMD EPYC).", "phonopy, phonon dispersion from given force constants (10 atoms): 2 s on 4 vCPUs (AMD EPYC).", "Together these used 88 vCPU-minutes."]}}